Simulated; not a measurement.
{"formula": "Hf2GaTe", "space_group": "Cmcm", "property": "electric field gradients and quadrupole couplings", "method": {"name": "r²SCAN+rVV10", "program": "dft", "known_error": "In our tests on 74 crystals, 83 quadrupole couplings of various elements lay typically 10% from the measured ones, and within 25% four times in five, though small ones can be far off."}, "notes": ["The gradients are for atoms at rest. Vzz is the tensor's principal value of largest size. A coupling is the size of eQVzz/h, for the isotope's tabulated quadrupole moment Q (Stone, IAEA, INDC(NDS)-0833, 2021). A site's number counts its element's sites in the structure's order.", "Spin–orbit coupling is left out, which can move the gradients at and beside Hf and Te. In our tests it moved some heavy elements' by next to nothing, and Bi's in Bi₂Se₃ by over half."], "caution": "Some of these results are doubtful; see the notes after them.", "structure": {"cell": {"a": 3.729, "b": 24.535, "c": 3.767}, "sites": [["Hf", "4c", 0, 0.065, 0.25], ["Hf", "4c", 0, 0.359, 0.25], ["Ga", "4c", 0, 0.4686, 0.25], ["Te", "4c", 0, 0.1903, 0.25]], "relaxed_in": "r²SCAN+rVV10", "starting_structure": "a guess, made by putting other elements into another crystal's structure, and relaxing or resizing it with learned potentials"}, "values": {"sites": {"Hf1": {"Vzz_1e21_V_per_m2": 10.1, "asymmetry": 0.04, "isotope": "177Hf", "quadrupole_coupling_size_MHz": 823, "highest_NQR_line_MHz": 176}, "Hf2": {"Vzz_1e21_V_per_m2": 2.66, "asymmetry": 0.78, "isotope": "177Hf", "quadrupole_coupling_size_MHz": 217, "highest_NQR_line_MHz": 43.5}, "Ga": {"Vzz_1e21_V_per_m2": 1.26, "asymmetry": 0.22, "Vzz_axis": "along c", "isotope": "69Ga", "quadrupole_coupling_size_MHz": 5.22, "highest_NQR_line_MHz": 2.63}, "Te": {"Vzz_1e21_V_per_m2": 10.7, "asymmetry": 0.09}}}, "ground_state": {"method": "r²SCAN+rVV10", "program": "dft", "energy_above_hull_meV_per_atom": 0, "magnetic_order": "none"}, "notes_on_the_results": {"notes": ["At Ga, a coarser mesh of k-points changes the gradient by 6%.", "By Löwdin's projections, Ga's p orbital along the axis of Vzz holds 0.80 electrons, and the two across it 0.88 each on average. These counts move charge from anions to cations, so they compare only between sites with like neighbours, and to about 0.03 electron. In our tests an imbalance of under 0.2 electron followed the gradient poorly.", "At Hf1, Hf2 and Te, a coarser mesh of k-points may change the gradient by up to a quarter, or by 0.04 × 10²¹ V/m² where it is small."]}, "run_times": {"this_property": ["r²SCAN+rVV10 single point with electric field gradients, 2 runs (8 atoms): 24 s (1,512 k-points) and 35 s (2,750 k-points) on 16 vCPUs (AMD EPYC).", "r²SCAN+rVV10 single point (8 atoms, 630 k-points): 20 s on 16 vCPUs (AMD EPYC).", "Together these used 21 vCPU-minutes."]}}